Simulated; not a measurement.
{"formula": "Li3AlF6", "space_group": "Pna2_1", "property": "point defect", "of": {"defect": "Mg on Al's site"}, "method": {"name": "r²SCAN supercell at one k-point, searched from several starting structures in PBEsol, corrected for its size, and set against HSE06's band edges", "program": "VASP 6.6.1, with our DFT code for the band edges and the permittivity, and pydefect 0.10.1 for the correction", "known_error": "Twenty-four acceptors' levels were 0.26 eV from measured ones on average, and mostly too deep, and localised holes were up to 0.8 eV too deep; formation energies were 0.5 eV off for Schottky and Frenkel pairs, nearly all in halides, and a like calculation of neutral oxygen vacancies was 0.8 eV off."}, "notes": ["Charges from +1 to −1 were calculated, in a supercell of 80 atoms whose images lie 9.5 Å apart. There, at one mean-value k-point, away from Γ, VASP relaxed nine defect structures with PBEsol, and then, with r²SCAN, the best at each charge that the defect held. A relaxation stops, often at its first step in the second functional, once it is predicted to gain under 4 meV more in the first or 8 meV in the second, and that gain is counted. One that runs out of steps may have up to 50 meV left. The size correction (after Kumagai and Oba) uses a static permittivity of 6.8 to 7.7 by axis.", "The remaining notes are on the crystal's structure and ground state.", "The gap of a halide in r²SCAN is typically 25 to 35% too narrow, by our tests."], "caution": "Some of these results are doubtful; see the notes after them.", "values": {"host_band_gap_eV": 10.7, "stable_charges": [0, -1], "further_charges_may_be_stable": true, "transition_levels": [{"charges": "0/-1", "above_valence_band_eV": 3.32, "below_conduction_band_eV": 7.38, "kind": "hole localised at the defect"}], "formation_energy_with_fermi_level_at_valence_band_top_eV": {"0": 0.65, "-1": 3.97}, "formation_energy_with_fermi_level_in_mid_gap_eV": -1.38, "growth_for_these_energies": {"favours_the_defect": "most", "chemical_potentials_from_elements_at_0_K_eV": {"Mg": -9.33, "Al": -12.44}, "in_equilibrium_with": ["F₂ gas at 1000 K and 1 bar", "solid LiF from the Materials Project", "solid MgF₂ from the Materials Project"]}, "unpaired_electrons": {"0": 1, "-1": 0}, "capture_of_a_carrier": {"charge_before": 0, "captures": "electron", "zero_phonon_line_eV": 7.38, "relaxation_energy_eV": 2.17, "mean_phonon_energy_meV": 55, "huang_rhys_factor": 39.3, "classical_barrier_to_nonradiative_capture_eV": 3.11, "emission_peak_if_radiative_eV": 5.2, "emission_width_at_300_K_eV": 0.92}}, "structure": {"cell": {"a": 9.433, "b": 8.188, "c": 4.853}, "sites": [["Li", "4a", 0.1041, 0.0474, 0], ["Li", "4a", 0.1253, 0.6452, 0.4892], ["Li", "4a", 0.1464, 0.4517, 0.994], ["Al", "4a", 0.1285, 0.2597, 0.496], ["F", "4a", 0.0127, 0.4101, 0.6645], ["F", "4a", 0.0241, 0.257, 0.1847], ["F", "4a", 0.0279, 0.0971, 0.6445], ["F", "4a", 0.2255, 0.4334, 0.356], ["F", "4a", 0.237, 0.2659, 0.8009], ["F", "4a", 0.2458, 0.1173, 0.3221]], "relaxed_in": "r²SCAN", "starting_structure": "a calculated one from the Materials Project"}, "ground_state": {"method": "r²SCAN", "program": "our DFT code", "energy_above_hull_meV_per_atom": 0, "magnetic_order": "none"}, "notes_on_the_results": {"notes": ["Aligned by the mean electrostatic potential, HSE06's valence-band top lies 1.13 eV below r²SCAN's, and its conduction-band bottom 0.28 eV above r²SCAN's, whose gap is 9.29 eV with the supercell's settings. Unless it is said below, a deep level stays put while those edges move, so its depth changes by that edge's shift.", "At the level (0/−1) the hole is localised on a single F (one with 2 Li and 1 Mg neighbours). Its energy is taken from the orbital that it empties, in the distorted cell with that orbital filled, since r²SCAN would spread it out, and moves with the valence-band top from r²SCAN to HSE06. It isn't known whether the defect can turn positive, since no starting structure put a second hole into the first one's distortion.", "At a charge of −1, it has 6 F at 1.92 to 1.99 Å, where Al had 6 F at 1.79 to 1.84 Å. At a charge of 0 the defect has the localised hole. 94% of its orbital is on one F. The F's 2 bonds to Li, of 1.78 to 1.82 Å, lengthen by between 0.26 and 0.38 Å, and its bond to Mg, of 1.92 Å, lengthens by 0.28 Å.", "At a charge of 0 the defect can capture an electron from the conduction-band bottom, which frees 7.38 eV. The atoms then move, by 2.4 amu^½ Å in mass-weighted distance, and give 2.17 eV to phonons, so the emission peaks at 5.20 eV. Of that relaxation, 0.78 eV is the correction for the cell's size, mostly for the ions' polarisation beyond it. The motion and its forces are only those within the cell. By the forces that set off that motion, the phonons' mean energy is 55 meV, and so the Huang–Rhys factor is 39. That makes the band 0.82 eV wide at half its height in the cold, and 0.92 eV at 300 K. The two states' parabolas cross 3.1 eV up, which is the classical barrier to capture without light. Any error in HSE06's gap passes into these energies. Stiff modes rule the phonons' mean energy, so the Huang–Rhys factor is a lower bound. The electron is taken from its band's edge, though by this method it first traps itself in this crystal, by 0.70 eV, which would lower the zero-phonon line by as much. In our tests in GaN, this method's emission peaks were 0.15 to 0.9 eV too low.", "By this method a hole also traps itself in the perfect crystal, by 2.03 eV, so no more than the rest of its depth binds it to the defect.", "F₂ is taken as no richer than at 1000 K and 1 bar, and all else is at 0 K. With the Fermi level less than 6.72 eV below the conduction-band bottom its energy is below zero, so it would form until it had pushed the Fermi level back.", "Only the nearest neighbours are listed, so longer bonds may be left out. HSE06 often makes so wide a gap too narrow, by a few tenths of an eV or, in the widest, by over 2 eV, so levels may lie further from one edge or both than is given, and one just inside the true gap may be missed. The edges' error also passes into the formation energies of charged states, and of those with a shallow or localised carrier.", "Another form of this crystal is 2 meV per atom lower, so this one may be unstable to a distortion that this supercell can't hold."]}, "run_times": {"this_property": ["Our DFT code, r²SCAN single point (40 atoms, 45 k-points): 24 s on 4 vCPUs (Intel Xeon).", "Our DFT code, HSE06 single point (40 atoms, 16 k-points): 1.8 min on 16 vCPUs (AMD EPYC).", "Our DFT code, r²SCAN single point with band energies (40 atoms, 54 k-points, bands at 4 k-points): 10 s on 16 vCPUs (AMD EPYC).", "Our DFT code, r²SCAN DFPT Γ-point phonons, permittivity and Born charges with their ground state (40 atoms, 45 k-points, further k-points of its own for the field's response): 2.6 min on 16 vCPUs (AMD EPYC).", "pydefect, finite-size charge corrections, 17 runs: 2 to 3 s each on 4 vCPUs, summing to 37 s.", "Its runs, timed or not, include those on the perfect crystal, and any on an element, but not those behind its hull of competing phases."]}}